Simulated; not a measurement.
{"material": "amorphous SiO₂/largely crystalline HfO₂ with an oxide layer of 75% Sn and 25% Ag", "family": "dipole layers between amorphous silica and largely crystalline hafnia", "design": {"dopant": "Sn", "codopant": "Ag", "share": 25}, "added_cations_1e14_per_cm2": {"Ag": 1.81, "Sn": 5.44}, "method": "Learned potentials made this structure. NEP89 quenched the two films, and PET-MAD relaxed them, and then, with every mass set to 25 u, melted the middle of the stack at 5000 K, held it at 3200 K for 4.5 ps, cooled it to 1400 K in 9 ps and then to 100 K, and relaxed it. r²SCAN at 500 eV (PAW, Γ point, dipole correction) then relaxed it for up to 12 steps, towards 0.12 eV/Å. Atoms tagged 0 stayed where the potentials put them, and those tagged 2 moved as one body. The undoped stacks' and crystalline oxides' values were calculated beforehand in the DFT code, with the same PAW files. A threshold shift is the vacuum step of a blank, which is the same stack with a layer of HfO₂, less this stack's.", "check_against_measurements": "This method missed its check: for six elements, differences between mean shifts were 0.32 V off, where 0.25 was allowed and predicting no change gives 0.44. That supports a large change's direction, and not its size. The other quantities are unchecked. No measured shift was compared for Ag. No measured shift was compared for Sn.", "limits": "There is no silicon channel, gate metal or fixed charge, and the layer was put at the interface by hand. The potentials have no explicit long-range electrostatics. PET-MAD's energies favour large dipoles more than r²SCAN's do, so it probably exaggerates differences between layers. The slab's free faces can set its gap. The melt's height is fixed by an assumed volume for each oxide, which the added thickness mostly repeats.", "note": "This is one small glass. Its step scatters from glass to glass by 0.6 to 1.2 V, depending on the layer, so only the mean of many is a prediction. A state's shares are as the DFT code divides it among the atoms, and another division would give other shares.", "zero_of_the_shifts": "The blank only adds HfO₂ to HfO₂, which should shift nothing, yet its vacuum step lies 0.26 ± 0.05 V from that of the stack with no layer, for an unknown cause. So the zero of these shifts is unsure by about that much, and those from the blank were mostly more negative than the measured ones. This layer's mean shift is negative from the blank and positive from the stack with no layer, so the calculation doesn't show which way it moves a threshold.", "threshold_shift_of_all_cells_V": {"mean": -0.268, "standard_error": 0.071, "cells": 116, "mean_from_the_stack_with_no_layer": 0.018}, "r2SCAN": {"vacuum_step_hafnia_less_silica_eV": -0.458, "slab_gap_eV": 2.106, "highest_filled_state_shares": {"O": 0.62, "Si": 0.0, "Hf": 0.02, "Ag": 0.36, "Sn": 0.01}, "lowest_empty_state_shares": {"O": 0.56, "Si": 0.03, "Hf": 0.04, "Ag": 0.03, "Sn": 0.34}, "threshold_shift_V": -1.102, "largest_force_left_eV_per_angstrom": 0.11, "dopants": {"Ag": {"effective_coordination_number": 5.03, "oxygen_bond_angstrom": 2.507, "share_of_its_oxygens_on_Si": 0.36, "share_of_its_oxygens_on_Hf": 0.64}, "Sn": {"effective_coordination_number": 4.83, "oxygen_bond_angstrom": 2.007, "share_of_its_oxygens_on_Si": 0.15, "share_of_its_oxygens_on_Hf": 0.81}}, "Si_O_Si_bridges": 43, "oxygens_on_one_Si": 9, "O_O_bonds": 0}, "structure_from_the_learned_potentials": {"cell_angstrom": [10.5, 10.5, 29.0], "elements": "O O Si O O O O Si Si O O Si O O O Si O O Si Si Si O O Si O O O Si O O Si Si O O O O O Si Si O O O Si Si O O Si O O Si O O O O O O O O O Si O Si Si O O O O Si Si O O Si O Hf O Hf O Hf Hf O O Hf Hf O O O O Hf O O O O O O O Hf O Hf O Hf O Hf O O Hf O O Hf O O O Hf O Hf O O O O O Hf O O O Hf O O O O Hf Hf O Hf Hf Hf O O O Hf O O O O O Hf Ag O Ag O Sn O O O Sn O Sn O Sn Sn O O O O Sn O O", "tags": "011101000101001110010010000011001100010010101110111010100001101011110111112211121121222211222112111112122111222222221111121112121221121222211222111111111111111111111", "positions_angstrom": [[2.293, 9.936, 7.129], [7.846, 0.499, 9.926], [7.297, 6.601, 11.997], [3.686, 6.826, 13.464], [10.026, 10.475, 7.334], [0.787, 5.818, 12.139], [7.614, 9.796, 6.025], [3.198, 8.731, 6.534], [0.568, 2.601, 8.602], [4.123, 1.646, 12.417], [9.346, 1.275, 5.237], [4.038, 0.265, 11.593], [1.461, 1.271, 8.61], [9.196, 4.045, 5.368], [3.799, 3.801, 13.827], [7.363, 6.708, 9.14], [8.77, 6.678, 12.647], [6.15, 9.936, 8.181], [1.002, 10.329, 8.028], [5.18, 6.613, 14.025], [3.392, 6.002, 7.41], [3.493, 7.612, 7.687], [2.625, 6.059, 10.309], [0.441, 7.893, 5.734], [5.853, 1.203, 6.219], [0.282, 7.858, 7.376], [1.754, 5.787, 7.477], [6.083, 5.442, 6.676], [8.238, 7.93, 9.001], [5.145, 0.315, 10.414], [0.398, 6.431, 8.186], [9.341, 2.633, 6.158], [7.281, 5.829, 10.524], [3.506, 3.733, 11.035], [2.081, 8.043, 5.462], [0.166, 2.857, 7.06], [4.703, 9.292, 6.052], [2.88, 4.522, 9.748], [6.062, 10.117, 6.564], [10.09, 9.16, 5.153], [1.667, 2.72, 12.782], [6.029, 2.026, 8.68], [6.043, 9.037, 12.818], [9.2, 10.286, 5.929], [0.979, 9.363, 9.315], [1.499, 3.779, 9.266], [1.113, 9.758, 10.863], [9.614, 5.577, 7.59], [10.288, 0.162, 11.21], [3.226, 3.007, 12.52], [9.805, 2.293, 9.618], [6.267, 6.156, 8.119], [6.621, 8.034, 11.674], [4.55, 5.86, 6.209], [2.504, 0.036, 11.156], [10.116, 6.56, 5.222], [7.469, 5.895, 5.903], [5.995, 3.833, 6.68], [8.076, 2.392, 7.137], [6.333, 0.546, 9.349], [4.534, 9.545, 12.543], [9.087, 5.544, 6.014], [9.121, 1.218, 10.666], [3.85, 4.76, 8.38], [1.307, 8.264, 11.553], [1.149, 9.096, 17.256], [7.121, 10.186, 12.889], [1.292, 6.743, 10.945], [6.465, 2.39, 7.162], [8.465, 2.0, 11.939], [0.216, 6.594, 9.745], [10.058, 5.81, 13.207], [6.822, 0.58, 15.535], [8.224, 3.862, 19.491], [4.687, 0.488, 21.838], [8.179, 1.749, 23.417], [5.631, 3.043, 16.993], [1.187, 5.454, 19.66], [0.194, 2.797, 14.144], [6.425, 2.9, 23.846], [7.731, 5.575, 18.73], [0.17, 5.797, 16.601], [9.925, 4.335, 22.314], [8.988, 6.867, 16.314], [4.686, 5.737, 21.832], [9.932, 0.459, 23.791], [1.176, 0.493, 21.833], [4.681, 6.997, 23.414], [1.56, 9.395, 14.578], [5.273, 5.684, 15.352], [9.934, 8.15, 23.844], [8.182, 8.465, 22.03], [4.684, 8.464, 22.025], [6.429, 9.766, 20.228], [7.457, 1.861, 19.321], [4.68, 1.75, 23.417], [4.318, 5.27, 18.059], [0.035, 2.45, 17.428], [3.832, 1.818, 19.425], [5.268, 9.626, 16.317], [5.952, 0.286, 17.876], [1.176, 1.75, 23.415], [2.536, 7.122, 19.251], [1.176, 3.217, 22.024], [1.178, 7.0, 23.41], [4.026, 9.183, 18.067], [10.462, 2.193, 19.514], [1.735, 1.47, 19.968], [6.436, 0.459, 23.788], [4.679, 3.211, 22.022], [2.928, 5.708, 23.776], [9.932, 9.587, 22.317], [8.175, 5.743, 21.833], [2.927, 4.33, 22.311], [8.176, 3.216, 22.026], [1.17, 5.74, 21.83], [3.906, 0.451, 15.811], [2.798, 4.158, 20.149], [3.771, 8.204, 15.778], [2.22, 7.566, 14.633], [0.116, 6.882, 18.632], [2.929, 8.147, 23.842], [2.663, 9.968, 20.151], [4.59, 3.756, 19.227], [9.942, 4.602, 20.271], [6.43, 5.708, 23.79], [9.082, 0.79, 17.534], [6.429, 8.149, 23.847], [3.799, 7.111, 17.564], [6.435, 9.583, 22.319], [8.187, 0.492, 21.835], [1.119, 8.633, 19.115], [8.298, 10.486, 19.534], [6.428, 4.334, 22.316], [1.607, 1.06, 18.042], [9.927, 2.901, 23.844], [2.929, 0.458, 23.784], [8.181, 6.997, 23.418], [2.928, 2.899, 23.842], [0.879, 4.352, 18.026], [10.136, 9.71, 20.138], [1.181, 8.467, 22.02], [9.926, 5.709, 23.786], [2.932, 9.583, 22.317], [6.884, 3.61, 11.511], [6.195, 5.852, 12.936], [9.417, 9.447, 16.107], [5.87, 7.704, 17.185], [5.252, 3.713, 15.158], [8.589, 3.322, 17.524], [9.594, 4.3, 13.357], [1.112, 1.76, 15.72], [7.683, 7.186, 17.745], [0.003, 3.964, 15.784], [2.03, 0.056, 16.174], [2.081, 6.49, 16.41], [7.251, 1.73, 17.23], [7.618, 1.331, 13.764], [5.921, 8.132, 14.211], [6.275, 4.05, 20.184], [9.394, 1.366, 14.5], [8.275, 8.92, 18.336], [4.684, 10.46, 19.499], [6.632, 3.029, 13.942], [0.344, 6.471, 14.499]]}, "structure_after_r2SCAN": {"cell_angstrom": [10.5, 10.5, 29.0], "elements": "O O Si O O O O Si Si O O Si O O O Si O O Si Si Si O O Si O O O Si O O Si Si O O O O O Si Si O O O Si Si O O Si O O Si O O O O O O O O O Si O Si Si O O O O Si Si O O Si O Hf O Hf O Hf Hf O O Hf Hf O O O O Hf O O O O O O O Hf O Hf O Hf O Hf O O Hf O O Hf O O O Hf O Hf O O O O O Hf O O O Hf O O O O Hf Hf O Hf Hf Hf O O O Hf O O O O O Hf Ag O Ag O Sn O O O Sn O Sn O Sn Sn O O O O Sn O O", "tags": "011101000101001110010010000011001100010010101110111010100001101011110111112211121121222211222112111112122111222222221111121112121221121222211222111111111111111111111", "positions_angstrom": [[2.293, 9.936, 7.129], [7.806, 0.532, 9.973], [7.411, 6.748, 11.897], [3.767, 6.812, 13.394], [10.026, 10.475, 7.334], [0.796, 5.764, 12.085], [7.614, 9.796, 6.025], [3.198, 8.731, 6.534], [0.568, 2.601, 8.602], [4.099, 1.614, 12.412], [9.346, 1.275, 5.237], [4.0, 0.254, 11.562], [1.461, 1.271, 8.61], [9.196, 4.045, 5.368], [3.825, 3.765, 13.829], [7.426, 6.803, 9.014], [8.861, 6.817, 12.605], [6.15, 9.936, 8.181], [1.002, 10.329, 8.028], [5.275, 6.62, 13.915], [3.392, 6.002, 7.41], [3.493, 7.612, 7.687], [2.632, 6.058, 10.278], [0.441, 7.893, 5.734], [5.853, 1.203, 6.219], [0.282, 7.858, 7.376], [1.754, 5.787, 7.477], [6.083, 5.442, 6.676], [8.265, 8.017, 8.699], [5.087, 0.313, 10.369], [0.398, 6.431, 8.186], [9.341, 2.633, 6.158], [7.49, 5.995, 10.428], [3.516, 3.731, 11.027], [2.081, 8.043, 5.462], [0.166, 2.857, 7.06], [4.703, 9.292, 6.052], [2.888, 4.51, 9.747], [6.062, 10.117, 6.564], [10.09, 9.16, 5.153], [1.673, 2.765, 12.728], [6.029, 2.026, 8.68], [6.015, 9.082, 12.724], [9.2, 10.286, 5.929], [1.004, 9.342, 9.296], [1.494, 3.781, 9.264], [1.106, 9.726, 10.846], [9.614, 5.577, 7.59], [10.257, 0.09, 11.171], [3.246, 3.0, 12.503], [9.807, 2.275, 9.615], [6.267, 6.156, 8.119], [6.713, 8.166, 11.569], [4.55, 5.86, 6.209], [2.459, 0.051, 11.145], [10.116, 6.56, 5.222], [7.469, 5.895, 5.903], [5.995, 3.833, 6.68], [8.076, 2.392, 7.137], [6.308, 0.556, 9.35], [4.472, 9.476, 12.448], [9.087, 5.544, 6.014], [9.133, 1.194, 10.662], [3.85, 4.76, 8.38], [1.315, 8.239, 11.544], [1.342, 9.231, 17.322], [6.935, 10.355, 12.79], [1.303, 6.723, 10.927], [6.465, 2.39, 7.162], [8.63, 1.972, 12.002], [0.208, 6.605, 9.74], [10.092, 5.867, 13.175], [6.905, 0.569, 15.516], [8.322, 3.905, 19.395], [4.806, 0.448, 21.707], [8.298, 1.71, 23.286], [5.695, 3.063, 16.997], [1.312, 5.424, 19.533], [0.184, 2.814, 14.062], [6.544, 2.861, 23.714], [7.876, 5.644, 18.671], [0.258, 5.821, 16.52], [10.044, 4.296, 22.183], [9.076, 6.859, 16.194], [4.805, 5.698, 21.701], [10.051, 0.419, 23.66], [1.294, 0.453, 21.702], [4.8, 6.957, 23.283], [1.594, 9.427, 14.608], [5.418, 5.678, 15.22], [10.053, 8.111, 23.713], [8.301, 8.426, 21.899], [4.802, 8.425, 21.894], [6.567, 9.72, 20.106], [7.61, 1.874, 19.255], [4.798, 1.71, 23.286], [4.336, 5.256, 17.916], [0.163, 2.466, 17.316], [4.039, 1.798, 19.326], [5.389, 9.64, 16.273], [6.073, 0.313, 17.819], [1.295, 1.711, 23.284], [2.664, 7.108, 19.203], [1.294, 3.177, 21.893], [1.297, 6.961, 23.279], [4.203, 9.176, 18.006], [10.609, 2.161, 19.414], [1.906, 1.596, 19.885], [6.554, 0.42, 23.657], [4.797, 3.172, 21.891], [3.047, 5.668, 23.645], [10.05, 9.548, 22.186], [8.293, 5.703, 21.702], [3.046, 4.291, 22.18], [8.295, 3.176, 21.895], [1.289, 5.701, 21.699], [4.04, 0.472, 15.729], [2.85, 3.987, 19.995], [3.871, 8.234, 15.7], [2.325, 7.616, 14.584], [0.251, 6.871, 18.519], [3.048, 8.108, 23.711], [2.77, 9.997, 20.018], [4.718, 3.722, 19.045], [10.074, 4.575, 20.143], [6.548, 5.668, 23.659], [9.226, 0.827, 17.459], [6.548, 8.11, 23.716], [3.885, 7.134, 17.492], [6.553, 9.543, 22.188], [8.306, 0.453, 21.704], [1.237, 8.62, 19.115], [8.415, 10.479, 19.417], [6.546, 4.295, 22.185], [1.85, 1.285, 17.903], [10.045, 2.862, 23.713], [3.048, 0.419, 23.653], [8.299, 6.958, 23.287], [3.047, 2.86, 23.711], [0.977, 4.356, 17.894], [10.202, 9.642, 20.043], [1.3, 8.428, 21.889], [10.044, 5.669, 23.655], [3.051, 9.544, 22.186], [7.508, 3.915, 11.817], [6.301, 5.94, 12.778], [9.682, 9.473, 16.017], [5.971, 7.681, 17.05], [5.279, 3.715, 15.155], [8.674, 3.364, 17.429], [9.538, 4.377, 13.319], [1.19, 1.782, 15.577], [7.783, 7.211, 17.619], [0.084, 3.986, 15.665], [2.164, 0.141, 16.138], [2.16, 6.547, 16.336], [7.378, 1.749, 17.183], [7.645, 1.335, 13.776], [5.991, 8.153, 14.095], [6.366, 4.06, 20.035], [9.408, 1.39, 14.54], [8.379, 8.969, 18.129], [4.82, 10.454, 19.435], [6.717, 3.06, 14.001], [0.438, 6.508, 14.426]]}, "run_times": ["melt and quench of 2 cells with the learned potential PET-MAD, 64 runs (165 atoms): 2,189 to 5,012 s each on 4 vCPUs (AMD EPYC, Intel Xeon).", "r²SCAN relaxation, 127 runs (165 atoms): 136 to 1,533 s each on 16 vCPUs (AMD EPYC, Intel Xeon).", "HSE06 single point, 4 runs (165 atoms): 758 to 1,166 s each on 16 vCPUs (Intel Xeon)."]}